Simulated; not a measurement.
{"formula": "BaTb2S4", "space_group": "Pnma", "property": "point defect", "of": {"defect": "Cr on Tb's site", "site": ["Tb", "4c", 0.0781, 0.25, 0.8979]}, "method": {"name": "r²SCAN+rVV10 supercell at one k-point, searched from several starting structures in PBEsol, corrected for its size, and set against HSE06's band edges", "program": "VASP 6.6.1, with our DFT code for the band edges and the permittivity, and pydefect 0.10.1 for the correction", "known_error": "Twenty-nine levels of Ti to Cu, nearly all in tetrahedral semiconductors, were 0.2 eV from measured ones on average, but both in gaps of over 3.5 eV were 0.8 too high; formation energies were 0.5 eV off for Schottky and Frenkel pairs, nearly all in halides, and a like calculation of neutral oxygen vacancies was 0.8 eV off."}, "notes": ["Charges from +3 to −1 were calculated, in a supercell of 84 atoms whose images lie 12.1 Å apart. There, at one mean-value k-point, away from Γ, VASP relaxed 36 defect structures with PBEsol, and then, with r²SCAN+rVV10, the best at each charge that the defect held. A relaxation stops, often at its first step in the second functional, once it is predicted to gain under 4 meV more in the first or 8 meV in the second, and that gain is counted. One that runs out of steps may have up to 50 meV left. The size correction (after Kumagai and Oba) uses a static permittivity of 13.7 to 15.5 by axis.", "The remaining notes are on the crystal's structure and ground state.", "Tb is calculated as trivalent, with its 4f electrons held in the core, so their moment and levels are left out. Its PAW file is pslibrary's, regenerated with an added f projector that was set by agreement with VASP.", "The gap in r²SCAN+rVV10 is usually too narrow, but the 4f levels that are left out, above all Pr's and Tb's, can really lie inside a wide gap, and make the real one narrower still."], "caution": "Some of these results are doubtful; see the notes after them.", "structure": {"cell": {"a": 12.22, "b": 4.044, "c": 14.525}, "sites": [["Ba", "4c", 0.2432, 0.25, 0.1614], ["Tb", "4c", 0.0697, 0.25, 0.392], ["Tb", "4c", 0.0781, 0.25, 0.8979], ["S", "4c", 0.0808, 0.25, 0.5781], ["S", "4c", 0.2916, 0.25, 0.8345], ["S", "4c", 0.3737, 0.25, 0.5229], ["S", "4c", 0.4791, 0.25, 0.2827]], "relaxed_in": "r²SCAN+rVV10", "starting_structure": "a calculated one from the Materials Project"}, "values": {"host_band_gap_eV": 2.58, "stable_charges": [0, -1], "further_charges_may_be_stable": true, "transition_levels": [{"charges": "0/-1", "above_valence_band_eV": 2.36, "below_conduction_band_eV": 0.22}], "formation_energy_with_fermi_level_at_valence_band_top_eV": {"0": 0.76, "-1": 3.12}, "formation_energy_with_fermi_level_in_mid_gap_eV": 0.76, "growth_for_these_energies": {"favours_the_defect": "most", "chemical_potentials_from_elements_at_0_K_eV": {"Cr": -2.5, "Tb": -6.09}, "in_equilibrium_with": ["solid BaCr₂S₄ (structure by analogy)"]}, "unpaired_electrons_outside_4f_shells": {"0": 3, "-1": 4}}, "ground_state": {"method": "r²SCAN+rVV10", "program": "our DFT code", "energy_above_hull_meV_per_atom": 0, "magnetic_order_without_4f_moments": "none"}, "notes_on_the_results": {"notes": ["Aligned by the mean electrostatic potential, HSE06's valence-band top lies 0.36 eV below r²SCAN+rVV10's, and its conduction-band bottom 0.18 eV above r²SCAN+rVV10's, whose gap is 2.04 eV with the supercell's settings. The 4f electrons of Tb are held in the core, so any band edge, level or trapping that they would bring is left out. Unless it is said below, a deep level stays put while those edges move, so its depth changes by that edge's shift.", "At a charge of +1, with two unpaired electrons and 77% of the atoms' spin on one Cr, it has 6 S at 2.40 to 2.59 Å, where Tb had 6 S at 2.72 to 2.78 Å. At a charge of 0, with three unpaired electrons and 93% of the atoms' spin on one Cr, it has 6 S at 2.46 to 2.57 Å, where Tb had 6 S at 2.72 to 2.78 Å. At a charge of −1, with four unpaired electrons and 95% of the atoms' spin on one Cr, it has 6 S at 2.53 to 2.82 Å, where Tb had 6 S at 2.72 to 2.78 Å.", "At a charge of +1 the defect can capture an electron from the conduction-band bottom, which frees 2.35 eV. Its luminescence isn't settled, since its level (+1/0) turns on whether one of its orbitals moves with a band edge, which is in doubt, so these numbers are only for information. The atoms then move, by 1.8 amu^½ Å in mass-weighted distance, and give 0.27 eV to phonons, so the emission peaks at 2.08 eV. Of that relaxation, 0.14 eV is the correction for the cell's size, mostly for the ions' polarisation beyond it. The motion and its forces are only those within the cell. By the forces that set off that motion, the phonons' mean energy is 31 meV, and so the Huang–Rhys factor is 8.7. That makes the band 0.21 eV wide at half its height in the cold, and 0.29 eV at 300 K. The two states' parabolas cross 4.0 eV up, which is the classical barrier to capture without light. Any error in HSE06's gap passes into these energies.", "At a charge of +1 and −1 at least one starting structure didn't settle, or rearranged the whole cell, and is left out. It didn't settle on every site, so a lower one may have been missed. Where Cr has a partly filled d or f shell, its levels are less sure, since r²SCAN misplaces such a shell. At a charge of +3 a state with two unpaired electrons lay lowest in PBEsol, but had some of its charge in a band. So the one that was kept, with no unpaired electrons, may be an excited state, and that charge more stable than it seems.", "The energy at a charge of +1 turns on whether one of its orbitals shifts with a band edge from r²SCAN to HSE06, so neither that nor its levels are settled. Whether a charge more positive than 0 is stable isn't known, since that turns on an energy that this method can't give.", "These numbers aren't settled, and are only for information. With the Fermi level at the valence-band top, the formation energy came out at 1.62 eV at a charge of +3, 1.25 eV at +2 and 0.53 eV at +1. Counted from the valence-band top, the runs put the level (+1/0) at 0.23 eV.", "Only the nearest neighbours are listed, so longer bonds may be left out. HSE06 often makes so wide a gap too narrow, by a few tenths of an eV or, in the widest, by over 2 eV, so levels may lie further from one edge or both than is given, and one just inside the true gap may be missed. The edges' error also passes into the formation energies of charged states, and of those with a shallow or localised carrier."]}, "run_times": {"this_property": ["Our DFT code, r²SCAN single point (28 atoms, 12 k-points): 29 s on 4 vCPUs (Intel Xeon).", "Our DFT code, r²SCAN single point (28 atoms, 81 k-points): 12 s on 16 vCPUs (Intel Xeon).", "Our DFT code, r²SCAN single point with band energies (28 atoms, 12 k-points, bands at 45 k-points): 22 s on 16 vCPUs (Intel Xeon).", "Our DFT code, r²SCAN single point with band energies, 2 runs (28 atoms, bands at 4 k-points): 35 s (24 k-points) and 40 s (12 k-points) on 4 vCPUs (Intel Xeon).", "Our DFT code, HSE06 single point (28 atoms, 12 k-points): 2.6 min on 32 vCPUs (Intel Xeon).", "Our DFT code, r²SCAN DFPT Γ-point phonons, permittivity and Born charges with their ground state (28 atoms, 24 k-points, 160-point k-mesh for the field's response in a reduced basis): 34 min on 16 vCPUs (Intel Xeon).", "pydefect, finite-size charge corrections, 29 runs: 2 to 3 s each on 4 vCPUs, summing to 62 s.", "Its runs, timed or not, include those on the perfect crystal, and any on an element, but not those behind its hull of competing phases."]}}